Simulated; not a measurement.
{"formula": "K2CrPu3O12", "space_group": "C2/m", "property": "effective masses", "method": {"name": "r²SCAN without spin–orbit coupling or phonons, as the bare bands' conductivity masses, averaged over each edge's carriers at 300 K", "program": "The DFT code and BoltzTraP2 26.3.1"}, "notes": ["A carrier's mass is the harmonic mean over directions.", "The distance to the next band is the least at one k-point, among the states within 0.1 eV of the edge.", "A density-of-states mass is that of one band with both spins which would hold as many carriers.", "The moments are held in their order, which a real crystal may have lost at 300 K. Another order, even of nearly the same energy, can halve or double a heavy mass.", "In reality an actinide's 5f bands are much changed by spin–orbit coupling and by correlation, which are left out, so the figures for any edge that is made of them are only a rough guide.", "Coordinates of k are in the reciprocal axes of the conventional cell.", "The remaining notes are on the crystal's structure and ground state.", "A partly filled 5f shell has several states in r²SCAN, and a calculation can end in one that is up to 0.1 eV per atom above the lowest, with another gap and another ranking of the magnetic orders. An order of the 5f electrons can distort a crystal far more here than it really does: in our tests it strained a cubic one by 3.5%.", "r²SCAN puts the filled 5f levels of plutonium too high and the empty ones too low, so the real gap may be much wider than r²SCAN's, as it was by 1.5 to 2 eV in our tests of three dioxides.", "r²SCAN can choose the wrong magnetic order, or give one to a crystal that really has none."], "caution": "Some of these results are doubtful; see the notes after them.", "values": {"electron_mass_mₑ": 2.8, "electron_masses_by_direction_mₑ": {"at 5° from a": 1.8, "along b": 2.5, "at 5° from the normal to the ab plane": 9.9}, "electron_density_of_states_mass_mₑ": 2.1, "effective_density_of_conduction_states_at_300_K_per_cm3": 7.7e+19, "conduction_bottom_at": "zone-boundary point k = (1, 0, −0.5)", "distance_to_the_next_conduction_band_of_its_spin_eV": 0.08, "distance_to_the_conduction_bottom_of_the_other_spin_eV": 0.68, "hole_mass_mₑ": 3.9, "hole_masses_by_direction_mₑ": {"at 16° from c": 2.0, "at 16° from the normal to the bc plane": 7.1, "along b": 7.3}, "hole_density_of_states_mass_mₑ": 3.1, "effective_density_of_valence_states_at_300_K_per_cm3": 1.4e+20, "valence_top_at": "Γ", "distance_to_the_next_valence_band_of_its_spin_eV": 0.03, "distance_to_the_valence_top_of_the_other_spin_eV": 0.87}, "structure": {"cell": {"a": 12.27, "b": 7.757, "c": 7.378, "beta": 120.83}, "sites": [["K", "4i", 0.3232, 0, 0.5168], ["Cr", "2a", 0, 0, 0], ["Pu", "2c", 0, 0, 0.5], ["Pu", "4e", 0.25, 0.25, 0], ["O", "4i", 0.0554, 0, 0.2933], ["O", "4i", 0.325, 0, 0.0782], ["O", "8j", 0.1251, 0.1792, 0.0639], ["O", "8j", 0.1319, 0.1832, 0.6626]], "relaxed_in": "r²SCAN", "starting_structure": "a calculated one from the Alexandria database"}, "ground_state": {"method": "r²SCAN", "program": "dft", "energy_above_hull_meV_per_atom": 182, "magnetic_order": "ferromagnetic"}, "notes_on_the_results": {"notes": ["HSE06 puts the conduction bottom at Γ, so the electrons' masses may differ from these.", "The gap of these bands, 0.58 eV, is well under HSE06's, 1.95, so their edges may be other states than the real ones, or have other shapes.", "The real crystal may be a metal, without these band edges.", "The remaining notes are on the crystal's structure and ground state.", "The crystal's relaxation began in space group R-3m with 18 atoms in the primitive cell, and didn't keep that symmetry.", "The ground state's moments on plutonium are the spins alone, without the orbital moments that spin–orbit coupling brings. The real moments on plutonium, and their order, may be quite different, or they may vanish."], "on_the_method": {"known_error": "We have no test on magnets or on bands as narrow as its holes', whose masses depend strongly on the functional, and whose real carriers often hop as small polarons."}}, "run_times": {"this_property": ["r²SCAN single point with band energies, 5 runs (18 atoms, 5×5×5 k-mesh, spin-polarised): from 2.0 min (bands at 55 k-points) to 4.6 min (bands at 320 k-points) on 16 vCPUs, summing to 15 min.", "BoltzTraP2, band interpolation and Boltzmann transport (18 atoms, 10 bands, 370 irreducible k-points): 10 s on 4 vCPUs (AMD EPYC).", "Together these used 4.0 vCPU-hours."]}}